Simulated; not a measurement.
{"subject": "A step of wet etching: the Si–O bond of Si(CH₃)₂–O in the ring Si(CH₃)₂O(SiH₂O)₂, attacked in water by F⁻, with 3 further water molecules", "context": "The cluster is a free molecule that stands for one site of a low-k organosilicate, with no lattice to hold it. The etchant is met in ammonium fluoride and buffered HF. Clusters and etchants are crossed systematically, so this needn't be a workable etch, and one step's rate isn't a film's etch rate.", "cluster_smiles": "C[Si:1]1(C)O[SiH2]O[SiH2][O:2]1", "etchant_smiles": "[F-:3]", "numbered_atoms": "1 is the centre, 2 leaves it, and 3 or an atom like it attacks. Protons on N, O, S and halogens are free to move, so the names are of the starting forms.", "total_charge": -1, "method": {"search": "A learned potential (OrbMol-v2), with a correction for the solvent that we fitted to DFT, searched at random for the complexes, intermediates and saddles, with protons passing directly or by way of the other molecules. It kept only paths on which the named etchant breaks the named bond, though a water may bind the centre too, and which leave the cluster's other bonds whole. So an attack by another of the molecules, on another bond or on a capping group may be faster. Most of that search ran on a quicker network that we taught to copy the potential, which then refined the lowest. All structures are closed shells, so no path by way of radicals, or of the solid's own electrons and holes, was searched.", "structures_and_vibrations": "B3LYP-D4 in PySCF, in a C-PCM continuum of water with SMD's radii (but at least 2 Å for metals), then converged the lowest candidates, followed each saddle downhill to both its ends by relaxations in short steps, and gave the vibrations, by differences of its forces. Its basis is def2-SVP on H to F, and def2-TZVP on heavier atoms without the main groups' f functions, with diffuse functions on N, chalcogens and halogens. Every structure, vibration and energy here is from DFT or beyond. ", "energies": "Final energies are single points by PySCF, in the def2-TZVPD basis with density fitting, in SMD's continuum of water at 25 °C, with SMD18's radii for Br and I and at least 2 Å for each metal. Elements past Kr have def2's scalar-relativistic core potentials, and there is no other relativity, no spin–orbit coupling and no counterpoise correction. The second continuum is C-PCM, with 1.2 times the van der Waals radii (1.32 Å for H, and at least 2.4 Å for metals) and no surface tensions. The values in a vacuum are on the same structures. There most ions with two or more negative charges don't bind their last electrons, which only the basis holds in. CCSD(T) is a composite estimate of its basis limit in a vacuum, with ωB97M-V's solvation energy added: Hartree–Fock in quadruple zeta, MP2's correlation extrapolated from triple and quadruple zeta (both by PySCF), and Psi4's DLPNO-CCSD(T) less its local MP2 in triple zeta, with its normal cut-offs, but for a tight one on pairs and looser ones on triples. The bases are jun-cc-pV(n+d)Z for H, B to F and Al to Cl, cc-pwCVnZ for the d block, and aug-cc-pwCVnZ less its highest diffuse shell for the heavier p block, with core potentials from Cu on. The d block's outer cores and the heavier p block's d shells are correlated, and other cores are frozen. On 14 small reactions of ours, the local approximation was 0.014 eV (0.6% of their mean size) from canonical CCSD(T) on average, and at most 0.04 eV (3%), and bound every complex a little too weakly.", "charges_and_bond_orders": "Charges, Wiberg's bond orders (both in intrinsic atomic orbitals) and frontier levels are ωB97M-V's in SMD. Atoms are numbered by their lines in that point's own structure, and angles are in degrees.", "free_energies": "A free energy adds to each method's energy the zero-point and thermal terms of a rigid rotor and harmonic oscillator, with Grimme's free-rotor entropy for soft modes, at 1 mol/L. Each state is the lowest arrangement that was found for it, with no symmetry number or entropy of conformers, so values are for one bond. Changes of conformer and of hydrogen bonds, the moves of protons away from an intermediate's centre or within the reactants' and products' complexes, and a metal's uptake of water are all taken to be fast.", "barriers_and_rates": "The barrier is the largest rise in free energy along the path, from the separate reactants, their complex, or any intermediate that is reached before that rise's top. B3LYP-D4, with estimated thermal terms, judges which minima off the path are so reached. But where such a minimum seemed deep enough to raise the barrier, and its way in lay within about 30 kJ/mol of that top, ωB97M-V at 25 °C settles it for all methods. Every method's barrier is along the path that is lowest by ωB97M-V, which needn't be its own lowest. Rates are Eyring's, with no tunnelling or recrossing. The continuum is that of pure water at 25 °C at every temperature, which is a rough stand-in for a hot or concentrated bath, and its own entropy is counted in the energy. Bringing molecules together costs a gas's entropy here, so a barrier from the separate reactants probably grows too fast with temperature, by roughly 15 kJ/mol in 100 K, and these rates give no reliable activation energy."}, "known_errors": "These calculations missed their check against measurements, in every method. On 31 measured rates of molecules in water, ωB97M-V's barriers are 13 kJ/mol (17%) off on average, which is over a hundredfold in rate. It orders 49 of 53 clearly different pairs of molecules' rates rightly, but its differences are about as far off as the measured ones are large. Against 19 etch rates of Si, Ge and their compounds, each taken as one site's barrier, it's 27 kJ/mol (30%) off, and orders only 16 of 21 clear pairs rightly, so it doesn't predict selectivities. Its 22 activation energies are 30 kJ/mol (51%) too low on average. No molecule tested an oxidation, fluoride's attack on Si, or any bond of Si or Ge but Si–O, and nothing tested HfO₂, ZrO₂, a low-k film or any III–V compound but AlN. For Si–O bonds, ωB97M-V's barriers are 13 kJ/mol (19%) too high on average for four methylsiloxanes with H₃O⁺ and OH⁻, but 30 (30%) too low against six etch rates of silica. In our own tests, three new searches in place of the one, with an earlier and less thorough way of following them up, moved 102 barriers by 4 kJ/mol (6%) on average, 13 of them by over 10, and by at most 26. Converging and vibrating the structures again in a triple-zeta basis on every atom moved 21 smaller cases' barriers by 1.2 kJ/mol (1.4%) on average, and by at most 4. The forces leave out the grid's response. Adding it, on a finer grid, moved 34 structures' free energies by 0.3 kJ/mol on average (0.4% of a typical barrier), and by at most 3.", "separate_reactants": {"about": "The zero of every level is the cluster alone at 1 mol/L, and the etchant together with its waters at 1 mol/L, each in the continuum.", "cluster": {"centre": "Si2", "centre's_charge": 1.73, "centre's_neighbours": [{"atoms": "Si2–O8", "group": "O(Si), which leaves", "length_ang": 1.667, "bond_order": 0.7, "charge": -1.01, "hydrogen_bonds_accepted": 0}, {"atoms": "Si2–C1", "group": "CH₃", "length_ang": 1.846, "bond_order": 0.82, "charge": -0.93, "angle_from_the_leaving_atom": 109}, {"atoms": "Si2–C3", "group": "CH₃", "length_ang": 1.847, "bond_order": 0.82, "charge": -0.93, "angle_from_the_leaving_atom": 109}, {"atoms": "Si2–O4", "group": "O(Si)", "length_ang": 1.668, "bond_order": 0.7, "charge": -1.01, "hydrogen_bonds_accepted": 0, "angle_from_the_leaving_atom": 105}], "highest_filled_eV": -10.246, "lowest_empty_eV": 0.933}, "etchant_with_its_waters": {"molecules": "F⁻ + 3 H₂O", "highest_filled_eV": -11.043, "imaginary_modes_counted_as_real_per_cm": ["44i"]}}, "mechanism": "associative: the centre takes a new group, and the bond breaks afterwards", "lowest_path_found": [{"point": "the reactants' complex", "molecules": "Si₃C₂H₁₀O₃ + F⁻ + 3 H₂O", "free_energy_at_25_C_kJ_per_mol": {"ωB97M-V": 37.7, "PBE0-D3(BJ)": 37.6, "r²SCAN-D4": 35.3, "LC-ωPBE-D3(BJ)": 39.8, "ωB97M-V in C-PCM": 43.2}, "energy_without_thermal_terms_by_ωB97M-V_kJ_per_mol": -25.8, "centre": "Si2", "centre's_charge": 1.72, "centre's_neighbours": [{"atoms": "Si2–O8", "group": "O(Si), which leaves", "length_ang": 1.676, "bond_order": 0.69, "charge": -1.0, "hydrogen_bonds_accepted": 1}, {"atoms": "Si2–C1", "group": "CH₃", "length_ang": 1.847, "bond_order": 0.82, "charge": -0.93, "angle_from_the_leaving_atom": 109}, {"atoms": "Si2–C3", "group": "CH₃", "length_ang": 1.843, "bond_order": 0.84, "charge": -0.92, "angle_from_the_leaving_atom": 109}, {"atoms": "Si2–O4", "group": "O(Si)", "length_ang": 1.666, "bond_order": 0.71, "charge": -1.01, "hydrogen_bonds_accepted": 0, "angle_from_the_leaving_atom": 104}], "imaginary_modes_counted_as_real_per_cm": ["38i"]}, {"point": "saddle 1", "what": "Between the two ends of its descents, Si2–F9 forms.", "unstable_mode_per_cm": "96i", "that_mode_mostly_changes": ["Si2–F9"], "free_energy_at_25_C_kJ_per_mol": {"ωB97M-V": 60.7, "PBE0-D3(BJ)": 69.7, "r²SCAN-D4": 59.6, "LC-ωPBE-D3(BJ)": 70.9, "ωB97M-V in C-PCM": 61.7}, "energy_without_thermal_terms_by_ωB97M-V_kJ_per_mol": -9.5, "centre": "Si2", "centre's_charge": 1.68, "centre's_neighbours": [{"atoms": "Si2–O8", "group": "O(Si), which leaves", "length_ang": 1.681, "bond_order": 0.69, "charge": -1.0, "hydrogen_bonds_accepted": 0}, {"atoms": "Si2–C1", "group": "CH₃", "length_ang": 1.869, "bond_order": 0.81, "charge": -0.9, "angle_from_the_leaving_atom": 117}, {"atoms": "Si2–C3", "group": "CH₃", "length_ang": 1.866, "bond_order": 0.82, "charge": -0.89, "angle_from_the_leaving_atom": 117}, {"atoms": "Si2–O4", "group": "O(Si)", "length_ang": 1.754, "bond_order": 0.57, "charge": -1.03, "hydrogen_bonds_accepted": 0, "angle_from_the_leaving_atom": 96}, {"atoms": "Si2–F9", "group": "F", "length_ang": 2.142, "bond_order": 0.23, "charge": -0.66, "hydrogen_bonds_accepted": 2, "angle_from_the_leaving_atom": 81}]}, {"point": "intermediate 1", "what": "an adduct", "molecules": "Si₃C₂H₁₀O₃F⁻ + 3 H₂O", "free_energy_at_25_C_kJ_per_mol": {"ωB97M-V": 54.4, "PBE0-D3(BJ)": 63.7, "r²SCAN-D4": 53.8, "LC-ωPBE-D3(BJ)": 64.9, "ωB97M-V in C-PCM": 55.1}, "energy_without_thermal_terms_by_ωB97M-V_kJ_per_mol": -12.3, "centre": "Si2", "centre's_charge": 1.67, "centre's_neighbours": [{"atoms": "Si2–O8", "group": "O(Si), which leaves", "length_ang": 1.688, "bond_order": 0.68, "charge": -1.0, "hydrogen_bonds_accepted": 0}, {"atoms": "Si2–C1", "group": "CH₃", "length_ang": 1.871, "bond_order": 0.81, "charge": -0.89, "angle_from_the_leaving_atom": 118}, {"atoms": "Si2–C3", "group": "CH₃", "length_ang": 1.874, "bond_order": 0.8, "charge": -0.9, "angle_from_the_leaving_atom": 117}, {"atoms": "Si2–O4", "group": "O(Si)", "length_ang": 1.778, "bond_order": 0.55, "charge": -1.04, "hydrogen_bonds_accepted": 0, "angle_from_the_leaving_atom": 95}, {"atoms": "Si2–F9", "group": "F", "length_ang": 2.009, "bond_order": 0.28, "charge": -0.64, "hydrogen_bonds_accepted": 2, "angle_from_the_leaving_atom": 82}]}, {"point": "saddle 2", "what": "Between the two ends of its descents, Si2–O8 breaks.", "unstable_mode_per_cm": "76i", "that_mode_mostly_changes": ["Si2–O8"], "free_energy_at_25_C_kJ_per_mol": {"ωB97M-V": 64.2, "PBE0-D3(BJ)": 71.1, "r²SCAN-D4": 62.9, "LC-ωPBE-D3(BJ)": 74.7, "ωB97M-V in C-PCM": 62.4}, "energy_without_thermal_terms_by_ωB97M-V_kJ_per_mol": -8.3, "centre": "Si2", "centre's_charge": 1.71, "centre's_neighbours": [{"atoms": "Si2–O8", "group": "O(Si), which leaves", "length_ang": 2.149, "bond_order": 0.28, "charge": -1.02, "hydrogen_bonds_accepted": 2}, {"atoms": "Si2–C1", "group": "CH₃", "length_ang": 1.871, "bond_order": 0.81, "charge": -0.9, "angle_from_the_leaving_atom": 86}, {"atoms": "Si2–C3", "group": "CH₃", "length_ang": 1.869, "bond_order": 0.81, "charge": -0.9, "angle_from_the_leaving_atom": 86}, {"atoms": "Si2–O4", "group": "O(Si)", "length_ang": 1.677, "bond_order": 0.69, "charge": -1.0, "hydrogen_bonds_accepted": 0, "angle_from_the_leaving_atom": 86}, {"atoms": "Si2–F9", "group": "F", "length_ang": 1.725, "bond_order": 0.49, "charge": -0.66, "hydrogen_bonds_accepted": 0, "angle_from_the_leaving_atom": 178}]}, {"point": "the products' complex", "molecules": "Si₃C₂H₁₀O₃F⁻ + 3 H₂O", "free_energy_at_25_C_kJ_per_mol": {"ωB97M-V": 34.0, "PBE0-D3(BJ)": 34.0, "r²SCAN-D4": 25.5, "LC-ωPBE-D3(BJ)": 41.8, "ωB97M-V in C-PCM": 37.9}, "energy_without_thermal_terms_by_ωB97M-V_kJ_per_mol": -23.2, "centre": "Si2", "centre's_charge": 1.78, "centre's_neighbours": [{"atoms": "Si2–O8", "group": "O(Si), which leaves", "length_ang": 4.323, "bond_order": 0, "charge": -1.04, "hydrogen_bonds_accepted": 3}, {"atoms": "Si2–C1", "group": "CH₃", "length_ang": 1.842, "bond_order": 0.83, "charge": -0.93}, {"atoms": "Si2–C3", "group": "CH₃", "length_ang": 1.844, "bond_order": 0.83, "charge": -0.93}, {"atoms": "Si2–O4", "group": "O(Si)", "length_ang": 1.635, "bond_order": 0.75, "charge": -1.0, "hydrogen_bonds_accepted": 0}, {"atoms": "Si2–F9", "group": "F", "length_ang": 1.648, "bond_order": 0.59, "charge": -0.58, "hydrogen_bonds_accepted": 2}], "imaginary_modes_counted_as_real_per_cm": ["18i"]}], "barrier": {"at_25_C_kJ_per_mol": {"ωB97M-V": 64.2, "PBE0-D3(BJ)": 71.1, "r²SCAN-D4": 62.9, "LC-ωPBE-D3(BJ)": 74.7, "ωB97M-V in C-PCM": 62.4}, "range_over_the_methods_kJ_per_mol": 12.3, "that_range_as_percent_of_ωB97M-V's_barrier": 19, "by_ωB97M-V_it_runs": "from the separate reactants to saddle 2", "its_parts_by_ωB97M-V_kJ_per_mol": {"energy_in_a_vacuum": -79.9, "the_continuum": 71.6, "zero_point_energy": 12.8, "thermal_enthalpy": -3.2, "minus_T_times_entropy": 62.9}, "the_same_rise_by_the_structures'_B3LYP-D4_kJ_per_mol": 78.8}, "rates": [{"celsius": 25, "barrier_by_ωB97M-V_kJ_per_mol": 64.2, "log10_of_the_rate_per_second_with_1_mol_per_L_of_etchant": {"ωB97M-V": 1.5, "PBE0-D3(BJ)": 0.3, "r²SCAN-D4": 1.8, "LC-ωPBE-D3(BJ)": -0.3, "ωB97M-V in C-PCM": 1.9}, "log10_of_the_dilute_rate_constant_from_the_separate_reactants_by_ωB97M-V_L_per_mol_s": 1.5}, {"celsius": 80, "barrier_by_ωB97M-V_kJ_per_mol": 75.4, "log10_of_the_rate_per_second_with_1_mol_per_L_of_etchant": {"ωB97M-V": 1.7, "PBE0-D3(BJ)": 0.7, "r²SCAN-D4": 1.9, "LC-ωPBE-D3(BJ)": 0.1, "ωB97M-V in C-PCM": 2.0}}], "net_reaction": {"about": "That bond's reaction with the neutral reagent, between separate molecules in the continuum with no explicit water, each at 1 mol/L but for water, which is pure. Against eight measured equilibria, ωB97M-V's net reactions are 28 kJ/mol (109%) too favourable for the four in which HF replaces a borate's OH, and 6 (47%) off on average for the rest. Against the NBS tables (Wagman et al., J. Phys. Chem. Ref. Data 11, Suppl. 2, 1982), ωB97M-V in SMD hydrates a lone HF 14 kJ/mol (43%) too weakly, and a water 4 kJ/mol (16%) too strongly, which by itself makes the side with HF too high.", "smiles": "C[Si]1(C)O[SiH2]O[SiH2]O1 + F >> C[Si](C)(F)O[SiH2]O[SiH2]O", "free_energy_at_25_C_kJ_per_mol": {"ωB97M-V": -23.3, "PBE0-D3(BJ)": -23.0, "r²SCAN-D4": -28.9, "LC-ωPBE-D3(BJ)": -19.4, "CCSD(T)": -20.1, "ωB97M-V in C-PCM": -19.7}, "energy_without_thermal_terms_by_ωB97M-V_kJ_per_mol": -57.2}, "starts_in_the_search": 10470, "series": ["Si(CH₃)₂ in a ring of O and SiH₂, in which what changes is the ring's size", "Si(CH₃)₂–O in the ring Si(CH₃)₂O(SiH₂O)₂ with each etchant"], "structures_ang": {"the separate cluster": ["C -1.811 -0.753 -1.315", "Si -0.518 -0.552 -0.012", "C -0.571 -1.838 1.313", "O 0.989 -0.556 -0.724", "Si 2.221 0.526 -0.805", "O 1.743 1.873 0.025", "Si 0.340 2.256 0.810", "O -0.658 0.959 0.678", "H -1.728 0.039 -2.076", "H -2.819 -0.704 -0.870", "H -1.705 -1.729 -1.816", "H -0.432 -2.843 0.882", "H 0.223 -1.665 2.058", "H -1.544 -1.819 1.831", "H 2.480 0.889 -2.212", "H 3.427 -0.033 -0.163", "H -0.276 3.431 0.163", "H 0.639 2.521 2.232"], "the reactants' complex": ["C 0.006 -1.627 -3.023", "Si 0.290 -1.033 -1.298", "C 1.254 -2.196 -0.242", "O 1.044 0.452 -1.348", "Si 0.571 1.994 -1.054", "O -0.987 1.923 -0.490", "Si -2.070 0.669 -0.470", "O -1.190 -0.719 -0.576", "F -0.001 0.455 2.990", "O 2.448 0.568 2.163", "O -1.251 -1.703 2.263", "O -0.922 2.811 2.403", "H -0.538 -2.585 -3.018", "H -0.586 -0.895 -3.596", "H 0.966 -1.779 -3.544", "H 0.721 -3.155 -0.140", "H 1.421 -1.779 0.762", "H 2.235 -2.397 -0.704", "H 1.422 2.604 -0.016", "H 0.600 2.776 -2.306", "H -2.811 0.690 0.800", "H -2.968 0.790 -1.636", "H 1.498 0.534 2.473", "H 2.520 1.408 1.688", "H -0.771 -0.876 2.550", "H -1.301 -1.615 1.297", "H -0.579 1.904 2.637", "H -1.023 2.778 1.438"], "saddle 1": ["C 2.073 -0.161 -1.208", "Si 0.243 -0.484 -1.007", "C -0.544 -2.099 -1.513", "O -0.278 0.483 -2.374", "Si -0.739 2.018 -2.595", "O -1.105 2.680 -1.117", "Si -1.063 1.949 0.368", "O -0.555 0.418 0.165", "F 0.798 -1.607 0.730", "O 1.866 0.118 2.384", "O -0.633 0.265 3.698", "O -1.311 -2.038 2.205", "H 2.270 0.908 -1.020", "H 2.717 -0.755 -0.546", "H 2.361 -0.358 -2.254", "H -1.369 -2.348 -0.825", "H 0.182 -2.925 -1.460", "H -0.949 -2.047 -2.534", "H 0.340 2.838 -3.198", "H -1.948 2.084 -3.449", "H -0.131 2.708 1.229", "H -2.423 1.951 0.948", "H 2.049 0.916 1.867", "H 1.491 -0.529 1.727", "H 0.267 0.339 3.310", "H -1.000 -0.518 3.232", "H -2.083 -1.912 1.633", "H -0.527 -1.895 1.606"], "intermediate 1": ["C 1.888 0.766 1.715", "Si 0.781 -0.368 0.720", "C 0.039 -1.939 1.423", "O 2.093 -1.203 -0.142", "Si 2.294 -1.837 -1.613", "O 1.141 -1.207 -2.631", "Si -0.054 -0.128 -2.253", "O 0.078 0.258 -0.682", "F -0.723 0.631 1.600", "O -2.998 -0.189 0.509", "O -0.962 3.080 0.631", "O -2.939 2.103 -1.149", "H 2.948 0.484 1.635", "H 1.780 1.802 1.353", "H 1.599 0.766 2.777", "H -0.776 -1.778 2.142", "H -0.347 -2.556 0.593", "H 0.831 -2.530 1.912", "H 2.128 -3.312 -1.615", "H 3.629 -1.495 -2.160", "H -1.359 -0.767 -2.535", "H 0.111 1.087 -3.081", "H -2.143 0.075 0.934", "H -2.792 -1.003 0.026", "H -0.129 3.285 0.180", "H -0.826 2.172 1.006", "H -3.052 1.252 -0.671", "H -2.241 2.550 -0.622"], "saddle 2": ["C 1.877 -1.016 1.486", "Si 0.043 -1.174 1.153", "C -0.644 -2.007 -0.373", "O -1.009 -0.253 2.078", "Si -1.426 1.261 2.495", "O -0.384 2.336 1.804", "Si 0.574 2.067 0.468", "O 0.274 0.575 -0.075", "F -0.200 -2.544 2.171", "O -0.405 0.331 -3.892", "O -1.952 0.869 -1.598", "O 1.815 -0.028 -2.199", "H 2.097 -0.088 2.038", "H 2.256 -1.862 2.080", "H 2.441 -0.969 0.542", "H -0.204 -1.637 -1.307", "H -1.732 -1.827 -0.421", "H -0.494 -3.096 -0.313", "H -2.804 1.541 2.029", "H -1.344 1.423 3.963", "H 1.981 2.271 0.896", "H 0.230 3.096 -0.546", "H -1.048 0.517 -3.173", "H 0.428 0.163 -3.399", "H -2.570 0.153 -1.389", "H -1.161 0.698 -1.019", "H 1.268 0.151 -1.384", "H 2.094 -0.951 -2.114"], "the products' complex": ["C 3.703 0.061 1.142", "Si 2.009 0.239 0.440", "C 1.790 1.583 -0.804", "O 1.481 -1.202 -0.125", "Si 0.609 -2.064 -1.215", "O -0.491 -1.131 -1.968", "Si -1.845 -0.172 -1.812", "O -2.250 0.107 -0.294", "F 1.009 0.587 1.703", "O -4.740 -0.255 0.563", "O -1.394 -1.244 1.849", "O -1.396 2.263 1.016", "H 4.417 -0.200 0.343", "H 4.033 1.006 1.604", "H 3.732 -0.732 1.905", "H 2.111 2.552 -0.389", "H 0.740 1.671 -1.119", "H 2.402 1.369 -1.696", "H 1.536 -2.586 -2.241", "H -0.047 -3.169 -0.484", "H -2.915 -0.887 -2.566", "H -1.507 1.076 -2.554", "H -4.639 -0.586 1.467", "H -3.802 -0.123 0.236", "H -0.549 -0.816 2.053", "H -1.707 -0.769 1.030", "H -1.718 1.469 0.500", "H -0.571 1.954 1.418"]}, "run_times": ["search by a learned potential (OrbMol-v2) plus a model of solvation (28 atoms): 940 s on 32 vCPUs (AMD EPYC).", "convergence of saddles, with the descents to their ends, by B3LYP-D4 in C-PCM water, in PySCF, 2 runs (28 atoms): 644 to 735 s each on 8 vCPUs (AMD EPYC).", "relaxation of the lowest candidates by B3LYP-D4 in C-PCM water, in PySCF, 5 runs (18 to 28 atoms): 38 to 689 s each on 8 vCPUs (AMD EPYC).", "vibrations by B3LYP-D4 in C-PCM water, in PySCF, 5 runs (28 atoms): 499 to 722 s each on 32 vCPUs (AMD EPYC, Intel Xeon).", "search by a learned potential (OrbMol-v2) plus a model of solvation, 3 runs (10 to 20 atoms): 29 to 231 s each on 16 vCPUs (AMD EPYC, Intel Xeon).", "vibrations by B3LYP-D4 in C-PCM water, in PySCF, 2 runs (18 to 20 atoms): 244 to 311 s each on 16 vCPUs (AMD EPYC).", "relaxation of the lowest candidates by B3LYP-D4 in C-PCM water, in PySCF, 2 runs (2 to 10 atoms): 12 to 149 s each on 4 vCPUs (AMD EPYC, Intel Xeon).", "vibrations by B3LYP-D4 in C-PCM water, in PySCF, 2 runs (2 to 10 atoms): 7 to 75 s each on 4 vCPUs (AMD EPYC, Intel Xeon).", "search by a learned potential (OrbMol-v2) plus a model of solvation (2 atoms): 11 s on 4 vCPUs (AMD EPYC).", "def2-TZVPD single points in PySCF, in four functionals in SMD water, and in ωB97M-V also in C-PCM and a vacuum, 9 runs (2 to 28 atoms): 11 to 1,129 s each on 4 vCPUs (AMD EPYC, Intel Xeon)."]}